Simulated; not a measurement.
{"formula": "Mn2Pd5Au", "space_group": "Pbam", "property": "electric field gradients and quadrupole couplings", "method": {"name": "r²SCAN", "program": "our DFT code", "known_error": "These runs use our DFT code's usual PAW data, as the ground state did."}, "notes": ["The gradients are for atoms at rest. Vzz is the tensor's principal value of largest size. A coupling is the size of eQVzz/h, for the isotope's tabulated quadrupole moment Q (Stone, IAEA, INDC(NDS)-0833, 2021). A site's number counts its element's sites in the structure's order.", "Spin–orbit coupling is left out, which can move the gradients at and beside Au. In our tests it moved some heavy elements' by next to nothing, and Bi's in Bi₂Se₃ by over half.", "The gradients are those of the magnetic state, whose order, uneven filling of the orbitals or slight distortion can give a site a gradient or an asymmetry that the structure's symmetry forbids. Where it makes a site's atoms differ, the largest is given. An NQR line leaves out the hyperfine field of that order, which would split it.", "The remaining notes are on the crystal's structure and ground state.", "r²SCAN can give a metal moments that are too large, or that the real one lacks, and can choose the wrong order."], "caution": "Some of these results are doubtful; see the notes after them.", "structure": {"cell": {"a": 5.546, "b": 11.101, "c": 3.94}, "sites": [["Mn", "4g", 0.2413, 0.1281, 0], ["Pd", "2b", 0, 0, 0.5], ["Pd", "4g", 0.2513, 0.8743, 0], ["Pd", "4h", 0.005, 0.7503, 0.5], ["Au", "2d", 0, 0.5, 0.5]], "relaxed_in": "r²SCAN", "starting_structure": "a calculated one from the Open Quantum Materials Database"}, "values": {"sites": {"Mn": {"Vzz_1e21_V_per_m2": -0.22, "asymmetry": 0.01, "isotope": "55Mn", "quadrupole_coupling_size_MHz": 1.78, "highest_NQR_line_MHz": 0.534}, "Pd1": {"Vzz_1e21_V_per_m2": -2.87, "asymmetry": 0.39, "isotope": "105Pd", "quadrupole_coupling_size_MHz": 45.8, "highest_NQR_line_MHz": 13.3}, "Pd2": {"Vzz_1e21_V_per_m2": -2.81, "asymmetry": 0.26, "isotope": "105Pd", "quadrupole_coupling_size_MHz": 44.8, "highest_NQR_line_MHz": 13.3}, "Pd3": {"Vzz_1e21_V_per_m2": -2.94, "asymmetry": 0.01, "isotope": "105Pd", "quadrupole_coupling_size_MHz": 46.9, "highest_NQR_line_MHz": 14.1}, "Au": {"Vzz_1e21_V_per_m2": -8.2, "asymmetry": 0.2, "Vzz_axis": "at 43° to its shortest bond (to Pd)", "isotope": "197Au", "quadrupole_coupling_size_MHz": 108, "highest_NQR_line_MHz": 54.6}}}, "ground_state": {"method": "r²SCAN", "program": "our DFT code", "energy_above_hull_meV_per_atom": 5, "magnetic_order": "ferromagnetic"}, "notes_on_the_results": {"notes": ["By Löwdin's projections in our DFT code, Au's d orbitals hold 9.70 electrons, and dxy + dx²−y² − (dxz + dyz)/2 − dz² is 0.00, with z along the axis of Vzz. These counts move charge from anions to cations, so they compare only between sites with like neighbours, and to about 0.03 electron. A positive imbalance makes Vzz more positive, but uneven p orbitals, which aren't counted, often outweigh it.", "The gradient at Pd1, Pd2 and Pd3 is what is left of large parts that cancel. In our repeats of gradients over 0.3 × 10²¹ V/m² that passed our other checks, our DFT code's and VASP's sizes differed by over a quarter at 3 of 36 sites of Pd.", "The gradient at Au is less sure than the known error says. Those of linear gold(I) were 11 to 38% too small, and those of square-planar gold(III) up to 1.9 mm/s off, most of all where the measured one is near zero.", "At Mn, Pd1, Pd2 and Pd3, a coarser mesh of k-points may change the gradient by up to a quarter, or by 0.04 × 10²¹ V/m² where it is small."]}, "run_times": {"this_property": ["Our DFT code, r²SCAN single point with electric field gradients (16 atoms, 704 k-points, spin-polarised): 91 s on 16 vCPUs (Intel Xeon).", "Our DFT code, r²SCAN single point with electric field gradients on a coarser k-mesh as a check (16 atoms, 378 k-points, spin-polarised): 50 s on 16 vCPUs (Intel Xeon).", "Our DFT code, r²SCAN single point (16 atoms, 448 k-points, spin-polarised): 63 s on 16 vCPUs (AMD EPYC).", "Together these used 54 vCPU-minutes."]}}